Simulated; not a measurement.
{"material": "perovskite CaHfO₃, as a (111) film at −2% biaxial strain", "wanted": "its permittivity, soft modes and gap, as a capacitor's dielectric", "series": ["perovskite CaMO₃, as a (111) film at −2% biaxial strain: M changes", "perovskite CaHfO₃, as a (hkl) film at −2% biaxial strain: the film's plane changes", "perovskite AHfO₃, as a (111) film at −2% biaxial strain: A changes", "perovskite CaHfO₃, as a (111) film under biaxial strain: the strain changes"], "method": "Plane-wave PAW DFT in VASP 6.6.1 (a patched build, r10), at 0 K and without spin, in a neutral periodic cell, Ca₄Hf₄O₁₂. It has a cutoff of 600 eV, mostly the GW potentials, a correction for Pulay stress, and 16 k-points, moved a quarter of a step off Γ. The learned potential PET-MAD searched for distortions from 33 shaken starts, and PBEsol relaxed its lowest minimum. Each functional relaxed the atoms and the lattice itself, and went on downhill wherever a vibration at Γ was unstable, alone or with a strain, whose stiffness was taken from the learned potential. So only distortions with this cell's period were tried. The film is a bulk cell with no surfaces, which can stretch and shear out of its plane. Its strain is counted from the stress-free cell's lattice in the same functional, made cubic at its own volume, and is positive in tension. Force constants are by central differences: along all 57 directions in PBEsol, and along the soft and polar ones (9 in r²SCAN+rVV10 and 9 in the LDA) in the others, with PBEsol's between the rest. Optical permittivities and Born charges are by perturbation theory, which VASP doesn't have for meta-GGAs. So each permittivity that is labelled r²SCAN+rVV10 has that functional's structure and forces, but PBEsol's optical part and Born charges on that structure. For fields of 1 MV/cm, the atoms are relaxed at fixed strain under the field's forces on their zero-field Born charges, with the symmetry that the field leaves. Gaps are on a finer mesh through Γ. A hybrid's is for the r²SCAN+rVV10 structure, as PBEsol's gap there plus the hybrid's change from it on a coarse mesh. The dielectric-dependent hybrid is PBE0 with its share of exact exchange set to 1 over PBEsol's mean optical permittivity there.", "definitions": "Permittivities are relative and at fixed strain, for one domain with classical ions at 0 K, and have no part from moving walls, hopping defects or carriers. a, b and c are the conventional axes of the ideal perovskite structure, as this cell deforms them. Where it shears them, values along a, b and c are along the three perpendicular directions that lie nearest to them. A mean is a third of the trace. A numerical range is for every force constant being 0.1 eV/Å² stiffer or softer, and a permittivity is given as over a value where a direction that carries a dipole is too flat to resolve. The permittivity between two fields is the change in electric displacement over the change in field, each applied to the relaxed cell. An axis's soft mode is the lowest transverse vibration that gives at least a tenth of the ions' permittivity along it, or else the one that gives most. Where several give about a tenth, a slight change in the forces can change which that is. Even with no strain, a film's plane can split equal vibrations, and so their share. A negative frequency is an imaginary one. A polar distortion is one that allows a polarisation which the ions on their ideal sites wouldn't, and may be only a dopant's off-centring. Shifts are from the nearest ideal sites, less the anions' mean shift. Their polarisation has no part from the electrons, and includes that of the atoms that move around a dopant or vacancy, which isn't ferroelectricity. Space groups hold within 0.012 Å, and coordinations are Hoppe's effective ones. A cell's framework is the bonds of the cations on Hf's sites, up to 1.3 times each one's mean length. The cell counts as its phase while it keeps most of the ideal framework's bonds, gains few others, and keeps roughly its shape, so it may be tilted, distorted, or rebuilt around a dopant.", "known_errors": ["Against measurements, where the first method is judged by marks that were set beforehand. In these checks alone, a cell with any polar distortion counts as having a 1/ε of 0, since none of the measured crystals is ferroelectric.", "1/ε of zirconates, hafnates, scandates and like perovskites at room temperature, in r²SCAN+rVV10, PBEsol and the LDA: 22 values are off by a mean 10%, 13% and 11%, or with signs −2.5%, −8% and −2.3% (mark 20%). That passes.", "1/ε between undoped oxides or their axes, in r²SCAN+rVV10, PBEsol and the LDA: 20 changes are off by 23%, 24% and 26% of their mean size (mark 50%); the sign is right in 20, 20 and 20 of 20 (mark 80%). That passes. Scored again afterwards, with each polar cell's own permittivity: 20 changes are off by 24%, 26% and 26% of their mean size; the sign is right in 20, 19 and 20 of 20.", "Anatase's soft mode under strain, with no measurement on strained rutile, in r²SCAN+rVV10, PBEsol and the LDA: 3 changes are off by 113%, 121% and 62% of their mean size (mark 50%); the sign is right in 3, 3 and 3 of 3 (mark 100%). That misses.", "The permittivity in a field has no check against measurements for such oxides.", "Undoped oxides' soft modes at room temperature, in r²SCAN+rVV10, PBEsol and the LDA: 11 values are off by a mean 17%, 27% and 15%, or with signs −14%, −27% and −9% (mark 15%). That misses.", "Lattice constants from rutile to RuO₂, IrO₂ and SnO₂, in r²SCAN+rVV10, PBEsol and the LDA: 6 changes are off by 10%, 17% and 16% of their mean size (mark 20%); the sign is right in 6, 6 and 6 of 6 (mark 100%). That passes.", "Undoped oxides' lattice constants at room temperature, in r²SCAN+rVV10, PBEsol and the LDA: 12 values are off by a mean 0.2%, 0.3% and 1.2%, or with signs −0.2%, −0.3% and −1.2% (mark 0.5%). That passes.", "Undoped oxides' optical permittivity, which for the first method is PBEsol's on its structure, in r²SCAN+rVV10, PBEsol and the LDA: 7 values are off by a mean 15%, 16% and 15%, or with signs 15%, 16% and 15% (mark 10%). That misses.", "Undoped oxides' gaps, mostly optical ones, in HSE06, the dielectric-dependent hybrid, r²SCAN+rVV10, PBEsol and the LDA: 18 values are off by a mean 8%, 6%, 29%, 42% and 40%, or with signs −2.6%, 3.0%, −29%, −42% and −40% (mark 10%); 11 changes are off by 38%, 20%, 38%, 48% and 43% of their mean size (mark 50%); the sign is right in 10, 11, 10, 9 and 10 of 11 (mark 80%). That passes.", "A ferroelectric cell's permittivity is that of one frozen domain. So a dopant or strain that makes it more polar can lower it here, and yet raise it at room temperature, by bringing the Curie point nearer. No such permittivity has a check against measurements.", "A finer k-mesh moved a soft mode's force constant by up to 0.1 eV/Å² in rutile, anatase and SrTiO₃, which is about 3% of a permittivity of 100, and 30% of one of 1,000. Equivalent axes can differ by as much. Four cases were repeated whole on finer meshes, which moved their gaps by under 1%.", "In the first 63 repeats in Quantum ESPRESSO, with other potentials, PBEsol's 1/ε differed by a median 3%. Soft crystals differed more: KTaO₃'s permittivity was about 330 here and 2,500 there, and BaO's 109 and 75.", "The learned potential slightly favours polar forms. Of the first 135 cells that were searched again from another seed, two ended lower, by 1 and 4 meV per formula unit. "], "static_permittivity_normal_to_the_film": {"r²SCAN+rVV10": 27.8, "PBEsol": 31.4, "LDA": 29.4}, "static_permittivity_along_a_b_c": {"r²SCAN+rVV10": [22.4, 22.4, 29.9], "PBEsol": [24.3, 24.3, 34.5], "LDA": [23.0, 23.0, 32.9]}, "mean_static_permittivity": {"r²SCAN+rVV10": 24.9, "PBEsol": 27.7, "LDA": 26.3}, "principal_static_permittivities": {"r²SCAN+rVV10": [21.7, 22.1, 30.8], "PBEsol": [23.5, 24.0, 35.6], "LDA": [22.2, 22.8, 33.8]}, "optical_permittivity_along_a_b_c": {"PBEsol on the r²SCAN+rVV10 structure": [4.48, 4.48, 4.39], "PBEsol": [4.48, 4.48, 4.39], "LDA": [4.52, 4.52, 4.41]}, "normal to the film": {"static_permittivity's_numerical_range": {"r²SCAN+rVV10": [27.0, 28.8], "PBEsol": [30.2, 32.8], "LDA": [28.4, 30.7]}, "permittivity_between_fields_of_±1_MV_per_cm": {"r²SCAN+rVV10": 27.7, "PBEsol": 31.3, "LDA": 29.4}, "polarisation_gained_in_each_field_uC_per_cm2": {"r²SCAN+rVV10": [2.36, 2.36], "PBEsol": [2.69, 2.69], "LDA": [2.52, 2.52]}, "energy_stored_in_each_field_J_per_cm3": {"r²SCAN+rVV10": [1.17, 1.17], "PBEsol": [1.34, 1.34], "LDA": [1.25, 1.25]}}, "soft_mode_along_a_b_c_per_cm": {"r²SCAN+rVV10": [202, 202, 92], "PBEsol": [187, 187, 87], "LDA": [197, 197, 89]}, "its_share_of_the_ions'_permittivity": {"r²SCAN+rVV10": [0.16, 0.16, 0.18], "PBEsol": [0.1, 0.1, 0.24], "LDA": [0.14, 0.14, 0.23]}, "the_cell's_lowest_and_highest_optical_vibration_per_cm": {"PBEsol": [83, 805]}, "gap_eV": {"r²SCAN+rVV10": 4.98, "PBEsol": 4.37, "LDA": 4.34, "HSE06": 6.11, "dielectric-dependent hybrid": 6.62}, "dielectric-dependent_hybrid's_share_of_exact_exchange": 0.225, "space_group": {"r²SCAN+rVV10": "P2_1/c", "PBEsol": "P2_1/c", "LDA": "P2_1/c"}, "a_b_c_A": {"r²SCAN+rVV10": [3.968, 3.968, 3.921], "PBEsol": [3.966, 3.966, 3.92], "LDA": [3.932, 3.932, 3.881]}, "angles_deg": {"r²SCAN+rVV10": [88.6, 88.6, 88.0], "PBEsol": [88.6, 88.6, 87.9], "LDA": [88.6, 88.6, 87.9]}, "volume_per_formula_unit_A3": {"r²SCAN+rVV10": 61.67, "PBEsol": 61.59, "LDA": 59.94}, "mean_polar_shift_of_Hf_along_a_b_c_A": {"r²SCAN+rVV10": [0.0, 0.0, 0.0], "PBEsol": [0.0, 0.0, 0.0], "LDA": [0.0, 0.0, 0.0]}, "mean_angle_at_the_anions_that_join_octahedra_deg": {"r²SCAN+rVV10": 145.4, "PBEsol": 145.1, "LDA": 144.3}, "as_a_film": {"normal_along_a_b_c": [0.57, 0.57, 0.58], "mean_stress_in_the_plane_GPa": {"r²SCAN+rVV10": -5.3, "PBEsol": -4.9, "LDA": -5.1}, "energy_over_the_stress-free_cell_meV_per_formula_unit": {"r²SCAN+rVV10": 39.2, "PBEsol": 36.8, "LDA": 37.1}}, "what_explains_them_in_r²SCAN+rVV10": {"by_element": {"Ca": {"mean_bond_A": 2.42, "shortest_bond_A": 2.292, "coordination": 6.4, "largest_shift_A": 0.31, "mean_PBEsol_born_charge_along_a_b_c_e": [2.45, 2.45, 2.35]}, "Hf": {"mean_bond_A": 2.07, "shortest_bond_A": 2.059, "coordination": 6.0, "largest_shift_A": 0.0, "mean_PBEsol_born_charge_along_a_b_c_e": [5.63, 5.63, 5.56]}, "O": {"largest_shift_A": 0.64, "mean_PBEsol_born_charge_along_a_b_c_e": [-2.69, -2.69, -2.64]}}, "framework's_bonds": {"ideal": 24, "lost": 0, "new": 0}, "valence_edge": {"over_the_mean_potential_at_the_oxygen_cores_eV": 121.55, "elements'_shares": {"O": 0.94, "Hf": 0.05}}, "conduction_edge": {"over_the_mean_potential_at_the_oxygen_cores_eV": 126.53, "elements'_shares": {"Hf": 0.83, "Ca": 0.1, "O": 0.08}}}, "changes": {"from": "perovskite CaHfO₃, as a (111) film at 0% biaxial strain", "1000 over the static permittivity normal to the film": {"r²SCAN+rVV10": 0.9, "PBEsol": 1.1, "LDA": 1.1, "methods_agree_on_the_sign": "yes"}, "1000 over the mean static permittivity": {"r²SCAN+rVV10": 5.4, "PBEsol": 5.5, "LDA": 5.5, "methods_agree_on_the_sign": "yes"}, "the permittivity between fields of ±1 MV/cm normal to the film": {"r²SCAN+rVV10": -0.7, "PBEsol": -1.0, "LDA": -0.9, "methods_agree_on_the_sign": "too close to tell"}, "the gap, in eV": {"r²SCAN+rVV10": 0.01, "PBEsol": 0.01, "LDA": 0.01, "HSE06": 0.03, "dielectric-dependent hybrid": 0.02, "methods_agree_on_the_sign": "too close to tell"}}, "r²SCAN+rVV10_structure": {"cell_A": [[4.038, 4.038, 0.046], [3.897, -3.897, 0.0], [-0.141, -0.141, -7.84]], "fractional_positions": {"Ca": "0.9473 0.9868 0.4988; 0.0527 0.0132 0.0012; 0.4473 0.5132 0.4988; 0.5527 0.4868 0.0012", "Hf": "0.0000 0.5000 0.7500; 0.0000 0.5000 0.2500; 0.5000 0.0000 0.7500; 0.5000 0.0000 0.2500", "O": "0.0406 0.3913 0.5005; 0.9594 0.6087 0.9995; 0.3006 0.3016 0.8070; 0.5406 0.1087 0.5005; 0.2985 0.3035 0.1938; 0.4594 0.8913 0.9995; 0.1994 0.8016 0.6930; 0.2015 0.8035 0.3062; 0.8006 0.1984 0.8070; 0.6994 0.6984 0.6930; 0.7985 0.1965 0.1938; 0.7015 0.6965 0.3062"}}, "run_times": ["a search with the learned potential PET-MAD, 2 runs (20 atoms): 50 to 56 s each on 16 vCPUs (Intel Xeon).", "PBEsol relaxation in VASP, 4 runs (20 atoms): 100 to 243 s each on 16 vCPUs (AMD EPYC).", "PBEsol forces on displaced atoms in VASP, 5 runs (20 atoms): 437 to 724 s each on 16 vCPUs (AMD EPYC, Intel Xeon).", "r²SCAN+rVV10 relaxation in VASP, 2 runs (20 atoms): 557 to 703 s each on 16 vCPUs (AMD EPYC).", "PBEsol permittivity and Born charges by perturbation theory in VASP, 3 runs (20 atoms): 450 to 519 s each on 16 vCPUs (AMD EPYC).", "r²SCAN+rVV10 forces on displaced atoms in VASP, 5 runs (20 atoms): 497 to 755 s each on 16 vCPUs (AMD EPYC).", "r²SCAN+rVV10 relaxation under constant forces in VASP (20 atoms): 653 s on 16 vCPUs (AMD EPYC).", "r²SCAN+rVV10 levels on a fine mesh in VASP (20 atoms): 296 s on 16 vCPUs (AMD EPYC).", "PBEsol relaxation under constant forces in VASP (20 atoms): 192 s on 16 vCPUs (AMD EPYC).", "PBEsol levels on a fine mesh in VASP, 3 runs (20 atoms): 170 to 204 s each on 16 vCPUs (AMD EPYC).", "LDA relaxation in VASP, 2 runs (20 atoms): 166 to 231 s each on 16 vCPUs (AMD EPYC).", "LDA forces on displaced atoms in VASP, 4 runs (20 atoms): 145 to 427 s each on 16 vCPUs (AMD EPYC, Intel Xeon).", "LDA permittivity and Born charges by perturbation theory in VASP (20 atoms): 440 s on 16 vCPUs (AMD EPYC).", "LDA relaxation under constant forces in VASP (20 atoms): 188 s on 16 vCPUs (AMD EPYC).", "LDA levels on a fine mesh in VASP (20 atoms): 163 s on 16 vCPUs (AMD EPYC).", "HSE06 single point in VASP, 2 runs (20 atoms): 391 to 474 s each on 32 vCPUs (AMD EPYC).", "dielectric-dependent hybrid single point in VASP (20 atoms): 507 s on 32 vCPUs (AMD EPYC)."]}